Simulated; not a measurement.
{"formula": "Rb3Ce2YS6", "space_group": "C2/m", "property": "relaxed structure and formation energy", "method": {"name": "r²SCAN+rVV10", "program": "our DFT code", "known_error": "On compounds with a large volume per atom in our tests, it missed measured formation enthalpies by 0.06 eV per atom and volumes by 1.7% on average. Its competing phases and elements may have used any of our builds. Put on one zero, their energies agreed within 0.13 meV per atom in nine of ten, but about one magnetic run in fifty ended in another state."}, "notes": ["A learned potential took the relaxation's first steps, and DFT finished it. No distortion of lower symmetry was looked for, except any that an order of spins or orbitals brings, so the crystal may be unstable against one.", "The hull is built from a list of measured and predicted phases of these elements, in the same method. Most of those were relaxed by a learned potential and then loosely by DFT, which in a few left the potential's cell as it was.", "In our tests the cohesive energies of 22 transition metals missed by 0.4 eV per atom on average, and a compound carries its elements' errors in proportion.", "A label such as Rb1 counts that element's sites, in the structure's order.", "The formation energy is relative to bcc Rb, fcc Ce, hcp Y (ferromagnetic in r²SCAN+rVV10, unlike the real metal; the moments lower that metal by about 40 meV per Y atom) and orthorhombic S₈.", "Our list of phases has no other structure of this formula, so none was compared.", "r²SCAN leaves the 4f electron of trivalent Ce at the Fermi level, which can make an insulator a metal. A partly filled 4f shell has several states in r²SCAN, and a calculation can end in one that is up to 0.1 eV per atom above the lowest.", "Beside the open 4f shell of trivalent Ce, Eu or Yb, the gap in r²SCAN+rVV10 usually opens at the 4f levels, and was 4 to 8 times too narrow in our tests on five oxides.", "r²SCAN+rVV10 can choose the wrong magnetic order, or give one to a crystal that really has none.", "The moment on Ce is the spin alone, without the orbital moment, which opposes the spin and is usually larger."], "caution": "Some of these results are doubtful; see the notes after them.", "structure": {"cell": {"a": 7.236, "b": 12.533, "c": 7.976, "beta": 107.61}, "sites": [["Rb", "2a", 0, 0, 0], ["Rb", "4g", 0, 0.3319, 0], ["Ce", "4h", 0, 0.1665, 0.5], ["Y", "2d", 0, 0.5, 0.5], ["S", "4i", 0.2422, 0, 0.6977], ["S", "8j", 0.2276, 0.3381, 0.6971]], "relaxed_in": "r²SCAN+rVV10", "before_relaxation": {"source": "a calculated one from the Alexandria database", "space_group": "C2/m", "cell": {"a": 7.269, "b": 12.59, "c": 8.051, "beta": 107.52}, "sites": [["Rb", "2a", 0, 0, 0], ["Rb", "4g", 0, 0.333, 0], ["Ce", "4h", 0, 0.1666, 0.5], ["Y", "2d", 0, 0.5, 0.5], ["S", "4i", 0.2391, 0, 0.6946], ["S", "8j", 0.2277, 0.3371, 0.6945]]}}, "values": {"formation_energy_eV_per_atom": -2.142, "energy_above_hull_meV_per_atom": 4, "cohesive_energy_eV_per_atom": 4.97, "band_gap_eV": 0.76, "gap_is_direct": false, "least_direct_gap_eV": 0.79, "density_g_per_cm3": 3.94, "volume_Å3_per_atom": 28.73, "magnetic_order": "ferromagnetic", "kind_of_order_is_decided_in_this_method": false, "net_moment_μB_per_formula_unit": 2.0, "dimensions_of_bonding": 3, "is_polar": false, "nearest_neighbours_Å": {"Y–S": 2.78, "Ce–S": 2.87, "Rb–S": 3.31}, "neighbours": {"Rb1": "6 S (4 at 3.31 and 2 at 3.38 Å) [RbS₆ octahedron, angles 76 to 104°]", "Rb2": "6 S (2 at 3.31, 2 at 3.32 and 2 at 3.37 Å) [RbS₆ octahedron, angles 75 to 103°]", "Ce": "6 S at 2.87 Å [CeS₆ octahedron, angles 83 to 95°]", "Y": "6 S at 2.78 Å [YS₆ octahedron, angles 86 to 94°]", "S1": "1 Y at 2.78 Å, 2 Ce at 2.87 Å and 3 Rb (2 at 3.32 and 1 at 3.38 Å)", "S2": "1 Y at 2.78 Å, 2 Ce at 2.87 Å and 3 Rb (2 at 3.31 and 1 at 3.37 Å)"}, "lowest_mixture_of_other_formulas": [{"formula": "RbCeS2", "space_group": "R-3m", "share_of_atoms": 0.667, "formation_energy_eV_per_atom": -2.128, "structure_is_from": "the Materials Project"}, {"formula": "RbYS2", "space_group": "R-3m", "share_of_atoms": 0.333, "formation_energy_eV_per_atom": -2.182, "structure_is_from": "the Materials Project"}], "energy_above_that_mixture_meV_per_atom": 4}, "repeats": [{"of": "relaxation and ground state", "report": ["VASP relaxed Rb₃Ce₂YS₆ again in r²SCAN+rVV10, from our DFT code's structure but with its own starting spins, with VASP's own PAW files and energies of the elements. Our DFT code's values are in brackets.", "It has space group C2/m, with a = 7.239 Å (7.236 Å), b = 12.537 Å (12.533 Å), c = 7.982 Å (7.976 Å), β = 107.60° (107.61°), and no atom shifted by more than 0.002 Å within the cell.", "Formation energy: −2.149 eV per atom (−2.142).", "Volume: 28.77 Å³ per atom (28.73).", "Gap: 0.73 eV (0.76).", "Net moment: 2.00 μB per formula unit (2.00).", "Largest site moment: 0.99 μB (0.99).", "Magnetism: undecided, since the lowest states are too close to rank with confidence. One has opposed spins and no net moment, and the results here are for another, which is ferromagnetic, with a net moment of 2.00 μB per formula unit (μ₀M = 0.068 T). The moments within atomic spheres, whose radii are about 0.4 of each atom's shortest bond and so grow with it, are Ce 0.99 μB.", "No state is clearly lower than this one, of those found from 14 collinear starts. On the structure relaxed from parallel spins, rougher runs with fewer k-points give the states these energies in meV per Ce, by the share of Ce–Ce pairs that are opposed: 2/3 at 4.18 Å and all at 7.98 Å, −0.3; 2/3 at 4.18 Å and none at 7.98 Å, −0.3; all at 4.18 Å and none at 7.98 Å, 0.0; parallel, 0. With each relaxed and with the full k-points, the lowest of them lies 0.1 meV per Ce below this state, which is too little to count. The gap depends on the order: in r²SCAN+rVV10 and on the same k-points, the other state, with opposed spins and no net moment, has a gap that is 0.10 eV wider. The list leaves out further states, from +0.1 up."], "run_times": {"this_calculation": ["The learned potential PET-OMat, finite-difference Hessian to precondition DFT's relaxation (12 atoms): 16 s on 4 vCPUs (AMD EPYC)."]}}], "notes_on_the_results": {"notes": ["The lowest orders that were compared lie within 1 meV per magnetic atom of each other, so in this method the crystal would order only below about 10 K, if at all, unless other pairs of spins couple more strongly.", "Through its 6 S, Ce shares edges with 3 Ce and 3 Y. Through its 6 S, Y shares edges with 6 Ce. That count leaves out Rb.", "The magnetic order is undecided, since the lowest states are too close to rank with confidence.", "The gap depends on the order: in r²SCAN+rVV10 and on the same k-points, another state, with opposed spins and no net moment, has a gap that is 0.11 eV wider.", "The band gap is indirect, from the zone-boundary point k = (0, 0, 0.5) to the zone-boundary point k = (0, 1, 0). Both edges of the gap belong to the majority spin. The least direct gap within one spin lies at the zone-boundary point k = (0, 1, 0). Here k is in the reciprocal axes of the conventional cell."]}, "run_times": {"relaxation_and_ground_state": ["The learned potential PET-MAD, first guess at the structure, which DFT may not use (12 atoms): 9 s on 4 vCPUs (AMD EPYC).", "Our DFT code, r²SCAN+rVV10 single point (12 atoms, 30 k-points, spin-polarised): 1.8 min on 4 vCPUs (Intel Xeon).", "Our DFT code, r²SCAN+rVV10 single point, 9 runs (spin-polarised): from 18 s (24 atoms, 32 k-points, light settings) to 90 s (12 atoms, 128 k-points) on 16 vCPUs, summing to 5.3 min.", "Our DFT code, r²SCAN+rVV10 relaxation (12 atoms, 4×4×4 k-mesh, spin-polarised, 6 steps): 62 s on 16 vCPUs (AMD EPYC).", "Our DFT code, r²SCAN+rVV10 single point (12 atoms, 63 k-points, light settings): 20 s on 4 vCPUs (Intel Xeon).", "Our DFT code, r²SCAN+rVV10 single point, 7 runs (spin-polarised): from 12 s (12 atoms, 63 k-points, light settings) to 46 s (24 atoms, 32 k-points, light settings) on 16 vCPUs, summing to 2.2 min.", "Our DFT code, r²SCAN+rVV10 single point with band energies, 2 runs (12 atoms, 5×5×5 k-mesh, spin-polarised): 88 s (bands at 58 k-points) and 95 s (bands at 136 k-points) on 16 vCPUs (Intel Xeon).", "Together these used 3.2 vCPU-hours."]}}